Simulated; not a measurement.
{"formula": "SnSO4", "space_group": "P2_1/c", "property": "effective masses", "method": {"name": "r²SCAN without spin–orbit coupling or phonons, as the bare bands' conductivity masses, averaged over each edge's carriers at 300 K", "program": "The DFT code and BoltzTraP2 26.3.1", "known_error": "We have no test on bands as narrow as its holes', whose masses depend strongly on the functional, and whose real carriers often hop as small polarons, while in our tests the electrons' masses of 12 semiconductors were 8% off HSE06's."}, "notes": ["The layers lie in the ab plane.", "A carrier's mass is the harmonic mean over directions.", "The distance to the next band is the least at one k-point, among the states within 0.1 eV of the edge.", "Spin–orbit coupling on its heavy atoms can change the masses markedly.", "Coordinates of k are in the reciprocal axes of the conventional cell.", "The remaining notes are on the crystal's structure and ground state.", "A crystal with this formula and space group has been made, but this one began from another, predicted structure, and needn't have the same arrangement of atoms.", "The gap in r²SCAN is typically 20 to 30% too narrow, by our tests."], "structure": {"cell": {"a": 5.233, "b": 7.53, "c": 9.234, "beta": 92.73}, "sites": [["Sn", "4e", 0.2161, 0.2516, 0.1914], ["S", "4e", 0.255, 0.6875, 0.5935], ["O", "4e", 0.0397, 0.6932, 0.1312], ["O", "4e", 0.2179, 0.6281, 0.4433], ["O", "4e", 0.2588, 0.5366, 0.6992], ["O", "4e", 0.5005, 0.2151, 0.3854]], "relaxed_in": "r²SCAN", "starting_structure": "a calculated one from the Alexandria database"}, "values": {"electron_mass_mₑ": 0.95, "electron_masses_by_direction_mₑ": {"at 4° from the normal to the ab plane": 0.74, "at 4° from a": 1.0, "along b": 1.2}, "electron_mass_within_layers_mₑ": 1.1, "electron_density_of_states_mass_mₑ": 1.6, "effective_density_of_conduction_states_at_300_K_per_cm3": 5.2e+19, "conduction_bottom_at": "zone-boundary point k = (0.5, 0.5, 0)", "distance_to_the_next_conduction_band_eV": 0.0, "hole_mass_mₑ": 4.7, "hole_masses_by_direction_mₑ": {"at 17° from c": 2.7, "at 17° from the normal to the bc plane": 5.5, "along b": 12}, "hole_mass_within_layers_mₑ": 6.9, "hole_density_of_states_mass_mₑ": 8.4, "effective_density_of_valence_states_at_300_K_per_cm3": 6.1e+20, "valence_top_at": "near k = (0.5, 0.25, 0)", "distance_to_the_next_valence_band_eV": 0.0}, "ground_state": {"method": "r²SCAN", "program": "dft", "energy_above_hull_meV_per_atom": 45, "magnetic_order": "none"}, "notes_on_the_results": {"notes": ["Two bands meet at the conduction bottom, to within 5 meV."]}, "run_times": {"this_property": ["r²SCAN single point with band energies, 6 runs (24 atoms, 36 k-points): from 9 s (bands at 17 k-points) to 29 s (bands at 320 k-points) on 16 vCPUs (AMD EPYC), summing to 1.9 min.", "r²SCAN single point with band energies (24 atoms, 36 k-points, bands at 1 k-point): 12 s on 4 vCPUs (AMD EPYC).", "BoltzTraP2, band interpolation and Boltzmann transport (24 atoms, 6 bands, 576 irreducible k-points): 19 s on 4 vCPUs (Intel Xeon).", "Together these used 33 vCPU-minutes."]}}